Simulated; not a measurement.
{"formula": "Os", "space_group": "P6_3/mmc", "property": "the elastic constants, and the bulk, shear and Young's moduli, in HSE06", "method": {"name": "small strains in HSE06, starting from the crystal as relaxed in HSE06", "program": "dft", "run_in": "HSE06", "as_run": ["The DFT code strained the relaxed crystal in HSE06. Its stresses are corrected for a coarse k-mesh by runs of r²SCAN. r²SCAN has next to no gap there, so that correction is rough."], "in_general": "The crystal is relaxed in HSE06, with D3 dispersion if its ground state is in HSE06+D3 or has layers, chains or molecules, and strained slightly along each independent direction, in its magnetic order. Each cell's atoms are relaxed on a coarse k-mesh, and r²SCAN's change of stress on a fine one corrects for that, except in magnetic, correlated or nearly gapless insulators. The moduli are Hill's means at 0 K. The DFT code relaxes the crystal and each strained cell's atoms, and gives the stresses. Our own scripts combine them and fit the constants."}, "caution": "Some of these results are doubtful; see the notes after them.", "values": {"bulk_modulus_in_HSE06_in_GPa": 457, "shear_modulus_in_HSE06_in_GPa": 305, "Young's_modulus_in_HSE06_in_GPa": 749}, "structure": {"cell": {"a": 2.728, "c": 4.284}, "sites": [["Os", "2c", "1/3", "2/3", 0.25]], "relaxed_in": "HSE06", "starting_structure": "a measured one from the Crystallography Open Database"}, "notes_on_the_results": {"notes": ["The DFT code strained the relaxed crystal in HSE06. Its stresses are corrected for a coarse k-mesh by runs of r²SCAN. r²SCAN has next to no gap there, so that correction is rough.", "Elastic constants in GPa (atoms relaxed under strains of about 2%, x along a and y in the plane of a and b): C₁₁ = 838, C₁₂ = 248, C₁₃ = 249, C₃₃ = 954, C₄₄ = 302.", "A polycrystal, by Hill's mean: bulk modulus 457 GPa, shear modulus 305 GPa, Young's modulus 749 GPa, Poisson's ratio 0.23.", "With 2,560 k-points on the coarse mesh in place of 1,764, the bulk and shear moduli are 457 and 307 GPa, and single strains' stiffnesses move by up to 1%.", "Held at the hybrid's lattice and not its own, and with its atoms relaxed, r²SCAN gives a bulk modulus of 463 GPa and a shear modulus of 294 GPa."], "on_the_method": {"caveats": ["With 2,560 k-points on the coarse mesh in place of 1,764, the bulk and shear moduli are 457 and 307 GPa, and single strains' stiffnesses move by up to 1%."]}}, "run_times": {"this_calculation": ["r²SCAN relaxation in a fixed cell for the elastic constants, 5 runs (2 atoms, 17,100 k-points): from 4 s (1 step) to 35 s (3 steps) on 16 vCPUs, summing to 81 s.", "HSE06 relaxation in a fixed cell for the elastic constants, 4 runs (2 atoms, 1,764 k-points): from 25 s (1 step) to 4.0 min (2 steps) on 16 vCPUs, summing to 6.5 min.", "r²SCAN single point for the elastic constants, 10 runs (2 atoms): from 3 s (1,764 k-points) to 13 s (17,100 k-points) on 4 vCPUs (Intel Xeon), summing to 78 s.", "r²SCAN single point for the elastic constants, 2 runs (2 atoms, 17,100 k-points): 15 to 26 s each on 16 vCPUs (Intel Xeon).", "HSE06 single point for the elastic constants, 4 runs (2 atoms, 2,560 k-points): 41 s to 2.4 min each on 16 vCPUs, summing to 7.0 min.", "Together these used 4.2 vCPU-hours."]}}